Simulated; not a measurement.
{"formula": "Sc2FeAuC", "space_group": "P4/mmm", "property": "relaxed structure and formation energy", "method": {"name": "r²SCAN", "program": "our DFT code", "known_error": "On magnetic metals in our tests, it missed measured formation enthalpies by 0.08 eV per atom and volumes by 2% on average. Its competing phases and elements may have used any of our builds. Put on one zero, their energies agreed within 0.13 meV per atom in nine of ten, but about one magnetic run in fifty ended in another state."}, "notes": ["A learned potential took the relaxation's first steps, and DFT finished it. No distortion of lower symmetry was looked for, except any that an order of spins or orbitals brings, so the crystal may be unstable against one.", "The values with spin–orbit coupling rest on a further run, with no atom moved and the spins started along c. All the others leave it out. In our tests on six compounds, our DFT code and VASP differed by 0.01 eV per atom on average in the coupling's effect on the formation energy.", "The hull is built from a list of measured and predicted phases of these elements, in the same method. Most of those were relaxed by a learned potential and then loosely by DFT, which in a few left the potential's cell as it was.", "In our tests the cohesive energies of 22 transition metals missed by 0.4 eV per atom on average, and a compound carries its elements' errors in proportion.", "The states at the Fermi level are averaged over about 0.1 eV.", "Our list of phases has no other structure of this formula, so none was compared.", "r²SCAN puts the magnetic metals Cr, Fe and Co too low in energy beside many of their compounds, so one that has been made can seem unstable, most of all where that element is among its competing phases. In our tests, the formation energies of CoSb, Co₂P, Zr₂Co, HfCo₂, FeGe, FeSi and Cr₃Si lay about 0.1 to 0.2 eV per atom above measured ones, but those of Pt's alloys with Cr or Fe (CrPt₃, FePt, FePt₃ and Fe₃Pt) lay about as far below.", "r²SCAN can give a metal moments that are too large, or that the real one lacks, and can choose the wrong order."], "values": {"formation_energy_eV_per_atom": -0.612, "energy_above_hull_meV_per_atom": 0, "cohesive_energy_eV_per_atom": 5.36, "band_gap_eV": 0.0, "states_at_fermi_level_per_eV_per_atom": 0.3, "unenhanced_sommerfeld_coefficient_mJ_per_K2_per_mol_of_atoms": 0.71, "density_g_per_cm3": 7.58, "volume_Å3_per_atom": 15.55, "magnetic_order": "antiferromagnetic", "kind_of_order_is_decided_in_this_method": true, "net_moment_μB_per_formula_unit": 0.0, "formation_energy_with_spin_orbit_eV_per_atom": -0.625, "band_gap_with_spin_orbit_eV": 0.0, "states_at_fermi_level_with_spin_orbit_per_eV_per_atom": 0.33, "dimensions_of_bonding": 3, "is_polar": false, "nearest_neighbours_Å": {"Fe–C": 1.85, "Sc–C": 2.29, "Sc–Au": 2.95}, "neighbours": {"Sc": "2 C at 2.29 Å (180° apart), 4 Fe at 2.95 Å, 4 Au at 2.95 Å and 4 Sc at 3.24 Å", "Fe": "2 C at 1.85 Å (180° apart), 8 Sc at 2.95 Å and 4 Au at 3.24 Å", "Au": "8 Sc at 2.95 Å and 4 Fe at 3.24 Å", "C": "2 Fe at 1.85 Å (180° apart) and 4 Sc at 2.29 Å [CFe₂Sc₄ octahedron]"}, "shortest_distances_of_other_pairs_Å": {"Fe–Fe": 3.7, "Au–Au": 3.7}, "lowest_mixture_of_other_formulas": [{"formula": "Sc3AuC", "space_group": "Pnma", "share_of_atoms": 0.429, "formation_energy_eV_per_atom": -0.76, "structure_is_from": "OQMD"}, {"formula": "Sc3FeC4", "space_group": "Immm", "share_of_atoms": 0.229, "formation_energy_eV_per_atom": -0.499, "structure_is_from": "the Materials Project"}, {"formula": "ScAu2", "space_group": "I4/mmm", "share_of_atoms": 0.171, "formation_energy_eV_per_atom": -0.874, "structure_is_from": "the Materials Project"}, {"formula": "Fe", "share_of_atoms": 0.171}], "energy_above_that_mixture_meV_per_atom": -23}, "structure": {"cell": {"a": 4.583, "c": 3.702}, "sites": [["Sc", "2e", 0, 0.5, 0.5], ["Fe", "1a", 0, 0, 0], ["Au", "1c", 0.5, 0.5, 0], ["C", "1b", 0, 0, 0.5]], "relaxed_in": "r²SCAN", "before_relaxation": {"source": "a calculated one from the Open Quantum Materials Database", "space_group": "P4/mmm", "cell": {"a": 4.607, "c": 3.643}, "sites": [["Sc", "2e", 0, 0.5, 0.5], ["Fe", "1a", 0, 0, 0], ["Au", "1c", 0.5, 0.5, 0], ["C", "1b", 0, 0, 0.5]]}}, "notes_on_the_results": {"notes": ["The formation energy is relative to hcp Sc (ferromagnetic in r²SCAN, unlike the real metal; the moments lower that metal by about 40 meV per Sc atom), ferromagnetic bcc Fe, fcc Au and graphite."]}, "run_times": {"relaxation_and_ground_state": ["The learned potential PET-OMat, first guess at the structure, which DFT may not use (5 atoms): 7 s on 4 vCPUs (Intel Xeon).", "Our DFT code, r²SCAN single point, 26 runs: from 6 s (5 atoms, 588 k-points, light settings) to 34 s (10 atoms, 288 k-points, spin-polarised, light settings) on 4 vCPUs (AMD EPYC), summing to 6.9 min.", "Our DFT code, r²SCAN single point, 6 runs (spin-polarised): from 12 s (20 atoms, 147 k-points, light settings) to 23 s (20 atoms, 192 k-points, light settings) on 16 vCPUs (AMD EPYC), summing to 1.7 min.", "Our DFT code, r²SCAN relaxation, 3 runs (5 atoms, spin-polarised): from 19 s (448 k-points, 5 steps) to 26 s (432 k-points, 8 steps) on 4 vCPUs (AMD EPYC), summing to 65 s.", "Our DFT code, r²SCAN relaxation, 5 runs (spin-polarised): from 10 s (5 atoms, 1,134 k-points, 5 steps) to 42 s (20 atoms, 128 k-points, 5 steps) on 16 vCPUs (AMD EPYC), summing to 1.7 min.", "Our DFT code, r²SCAN single point with band energies (10 atoms, 576 k-points, bands at 157 k-points, spin-polarised): 18 s on 16 vCPUs (AMD EPYC).", "Our DFT code, r²SCAN single point with density of states (10 atoms, 128 k-points, 1,024-point k-mesh for the density of states, spin-polarised): 13 s on 16 vCPUs (AMD EPYC).", "Our DFT code, r²SCAN+SOC single point with density of states (10 atoms, 128 k-points, 1,024-point k-mesh for the density of states): 34 s on 16 vCPUs (AMD EPYC).", "Together these used 1.7 vCPU-hours."]}}